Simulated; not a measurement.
{"formula": "Ca2IrCdN", "space_group": "P4/mmm", "property": "Bader charges", "method": {"name": "r²SCAN, with Bader's analysis of the density", "program": "our DFT code", "known_error": "In our tests on over 100 crystals, our DFT code's and VASP's mean charges of an element differed by 0.01 e in the median, and by about 0.3 e at most, in perchlorates, where our DFT code's match a calculation with all the electrons."}, "notes": ["A Bader charge is not an oxidation state: in a salt it's usually smaller, and in an alloy it also counts how the atoms share the space.", "Our own script averages the atoms' charges, and gives any maximum of the density on a bond between two like atoms of a non-metal or metalloid to those atoms.", "Electrons between the atoms, as in an electride, count as an atom's unless the density has a maximum there.", "The values leave out spin–orbit coupling."], "values": {"mean_charges_e": {"Ca": 1.37, "Ir": -0.53, "Cd": -0.85, "N": -1.37}, "mean_basin_volumes_Å3": {"Ca": 13.4, "Ir": 27.6, "Cd": 31.4, "N": 12.2}}, "structure": {"cell": {"a": 5.082, "c": 3.795}, "sites": [["Ca", "2e", 0, 0.5, 0.5], ["Ir", "1a", 0, 0, 0], ["Cd", "1c", 0.5, 0.5, 0], ["N", "1b", 0, 0, 0.5]], "relaxed_in": "r²SCAN", "starting_structure": "a calculated one from the Open Quantum Materials Database"}, "ground_state": {"method": "r²SCAN", "program": "our DFT code", "energy_above_hull_meV_per_atom": 5, "magnetic_order": "none"}, "run_times": {"this_property": ["Our DFT code, r²SCAN single point with Bader charges (5 atoms, 882 k-points): 10 s on 4 vCPUs (AMD EPYC)."]}}